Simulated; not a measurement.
{"material": "amorphous SiO₂/largely crystalline HfO₂ with an oxide layer of 75% Sn and 25% Ag", "family": "dipole layers between amorphous silica and largely crystalline hafnia", "design": {"dopant": "Sn", "codopant": "Ag", "share": 25}, "added_cations_1e14_per_cm2": {"Ag": 1.81, "Sn": 5.44}, "method": "Learned potentials made this structure. NEP89 quenched the two films, and PET-MAD relaxed them, and then, with every mass set to 25 u, melted the middle of the stack at 5000 K, held it at 3200 K for 4.5 ps, cooled it to 1400 K in 9 ps and then to 100 K, and relaxed it. r²SCAN at 500 eV (PAW, Γ point, dipole correction) then relaxed it for up to 12 steps, towards 0.12 eV/Å. Atoms tagged 0 stayed where the potentials put them, and those tagged 2 moved as one body. The undoped stacks' and crystalline oxides' values were calculated beforehand in the DFT code, with the same PAW files. A threshold shift is the vacuum step of a blank, which is the same stack with a layer of HfO₂, less this stack's.", "check_against_measurements": "This method missed its check: for six elements, differences between mean shifts were 0.32 V off, where 0.25 was allowed and predicting no change gives 0.44. That supports a large change's direction, and not its size. The other quantities are unchecked. No measured shift was compared for Ag. No measured shift was compared for Sn.", "limits": "There is no silicon channel, gate metal or fixed charge, and the layer was put at the interface by hand. The potentials have no explicit long-range electrostatics. PET-MAD's energies favour large dipoles more than r²SCAN's do, so it probably exaggerates differences between layers. The slab's free faces can set its gap. The melt's height is fixed by an assumed volume for each oxide, which the added thickness mostly repeats.", "note": "This is one small glass. Its step scatters from glass to glass by 0.6 to 1.2 V, depending on the layer, so only the mean of many is a prediction. A state's shares are as the DFT code divides it among the atoms, and another division would give other shares.", "zero_of_the_shifts": "The blank only adds HfO₂ to HfO₂, which should shift nothing, yet its vacuum step lies 0.26 ± 0.05 V from that of the stack with no layer, for an unknown cause. So the zero of these shifts is unsure by about that much, and those from the blank were mostly more negative than the measured ones. This layer's mean shift is negative from the blank and positive from the stack with no layer, so the calculation doesn't show which way it moves a threshold.", "threshold_shift_of_all_cells_V": {"mean": -0.268, "standard_error": 0.071, "cells": 116, "mean_from_the_stack_with_no_layer": 0.018}, "r2SCAN": {"vacuum_step_hafnia_less_silica_eV": 0.24, "slab_gap_eV": 2.339, "highest_filled_state_shares": {"Si": 0.0, "O": 0.95, "Hf": 0.05, "Sn": 0.0, "Ag": 0.0}, "lowest_empty_state_shares": {"Si": 0.04, "O": 0.47, "Hf": 0.02, "Sn": 0.11, "Ag": 0.36}, "threshold_shift_V": -0.861, "largest_force_left_eV_per_angstrom": 0.204, "dopants": {"Ag": {"effective_coordination_number": 4.46, "oxygen_bond_angstrom": 2.446, "share_of_its_oxygens_on_Si": 0.75, "share_of_its_oxygens_on_Hf": 0.12}, "Sn": {"effective_coordination_number": 5.04, "oxygen_bond_angstrom": 2.021, "share_of_its_oxygens_on_Si": 0.26, "share_of_its_oxygens_on_Hf": 0.7}}, "Si_O_Si_bridges": 43, "oxygens_on_one_Si": 10, "O_O_bonds": 0}, "structure_from_the_learned_potentials": {"cell_angstrom": [10.5, 10.5, 29.0], "elements": "Si O O Si Si O O O O Si O O O Si O Si O Si O O O O Si O Si Si Si Si O O Si O O O Si Si Si Si O O O O Si O O O Si O O O O O O O O Si O O O O O O O O O Si O Si O Si O Si O O O Hf O O Hf O Hf Hf Hf O O Hf Hf O Hf O O O Hf O Hf O O O O O Hf Hf O O Hf O Hf O O O O O O Hf Hf O O Hf O O O O O Hf O Hf O O O Hf O Hf O O O Hf Hf O O Hf O O O O Sn O Sn O Sn O Sn O O Sn Sn O O O Ag O Ag O O O O", "tags": "011110101110101011011100011100110011010010000101001111111101111000100001212211212121211222211211112122212211112111122122121122222212211212112121111111111111111111111", "positions_angstrom": [[6.169, 8.598, 8.388], [0.941, 9.784, 10.883], [9.652, 3.133, 9.686], [10.072, 0.019, 11.337], [7.96, 5.327, 13.088], [3.147, 6.063, 6.629], [2.705, 5.135, 10.954], [7.966, 6.501, 5.885], [5.214, 8.224, 9.638], [9.108, 7.916, 12.251], [8.879, 5.325, 14.439], [3.481, 0.656, 8.048], [2.226, 3.74, 20.162], [1.668, 5.991, 7.319], [7.47, 5.898, 19.288], [1.436, 3.488, 6.02], [6.08, 8.513, 12.032], [1.985, 8.954, 11.813], [7.749, 8.847, 8.579], [0.656, 3.561, 11.859], [4.925, 1.273, 10.102], [1.8, 7.44, 11.315], [9.06, 3.06, 6.365], [9.16, 4.525, 7.01], [2.323, 1.757, 8.236], [9.982, 4.136, 10.942], [4.018, 5.018, 11.901], [1.625, 6.179, 10.346], [2.502, 4.258, 5.006], [5.231, 5.897, 5.229], [8.449, 7.545, 9.373], [5.026, 6.164, 11.403], [0.892, 1.212, 8.758], [1.892, 6.64, 8.798], [5.882, 7.392, 10.871], [1.286, 2.228, 12.5], [6.396, 6.218, 6.372], [1.678, 9.65, 14.856], [6.425, 4.864, 7.31], [9.197, 1.808, 7.399], [6.492, 4.804, 13.493], [5.918, 7.503, 7.228], [6.14, 3.351, 6.733], [2.119, 2.193, 6.684], [5.834, 2.175, 7.802], [2.965, 2.825, 9.286], [3.899, 4.96, 5.656], [3.53, 9.41, 11.815], [10.445, 3.09, 5.425], [4.702, 3.563, 5.984], [2.454, 6.932, 18.374], [2.62, 1.748, 11.636], [0.148, 5.494, 10.367], [1.722, 2.502, 13.98], [3.813, 5.005, 13.491], [3.74, 2.34, 10.638], [4.588, 3.532, 11.362], [9.266, 0.604, 9.999], [7.493, 2.953, 5.85], [5.664, 1.008, 20.114], [7.182, 6.774, 10.051], [9.429, 7.82, 10.628], [8.649, 4.438, 11.865], [9.209, 6.753, 8.216], [0.376, 6.528, 6.398], [5.028, 0.92, 8.467], [9.031, 9.582, 12.241], [9.854, 1.72, 8.881], [5.696, 10.062, 7.967], [9.309, 6.097, 6.768], [1.32, 4.409, 7.379], [10.108, 6.426, 14.722], [7.412, 10.132, 22.176], [7.392, 8.435, 17.94], [2.158, 2.397, 23.941], [5.662, 3.768, 22.466], [1.546, 9.129, 13.344], [0.323, 10.448, 15.188], [3.914, 6.352, 23.569], [2.142, 8.94, 20.32], [2.162, 3.767, 22.468], [5.772, 10.192, 18.503], [9.161, 9.018, 22.469], [10.127, 3.13, 15.639], [5.665, 5.207, 23.992], [7.694, 1.913, 19.894], [3.761, 1.33, 16.324], [7.41, 7.606, 21.985], [0.414, 6.354, 23.569], [0.409, 7.606, 21.984], [9.162, 7.648, 23.942], [4.256, 3.479, 18.255], [3.448, 7.564, 16.496], [5.664, 10.457, 23.992], [1.546, 3.814, 15.513], [5.831, 0.352, 13.52], [10.305, 9.897, 17.805], [4.391, 8.598, 17.949], [2.159, 7.647, 23.944], [9.093, 3.525, 20.411], [2.161, 9.018, 22.47], [7.414, 6.353, 23.568], [3.907, 7.606, 21.985], [4.547, 7.905, 14.822], [0.412, 1.104, 23.566], [0.412, 10.131, 22.178], [0.322, 2.665, 19.816], [10.153, 7.382, 13.367], [5.613, 0.333, 16.482], [1.632, 1.099, 19.696], [0.408, 2.355, 21.982], [3.969, 3.065, 15.432], [5.694, 8.696, 20.187], [2.827, 4.935, 18.5], [7.537, 7.728, 19.827], [9.162, 10.456, 23.992], [3.905, 2.355, 21.983], [8.206, 3.265, 16.414], [0.414, 4.882, 22.179], [2.163, 10.456, 23.993], [0.966, 5.586, 14.833], [5.659, 2.398, 23.938], [4.589, 5.96, 19.353], [3.745, 7.787, 19.726], [2.165, 5.205, 23.994], [3.912, 1.104, 23.567], [9.159, 2.398, 23.938], [3.912, 4.882, 22.179], [5.66, 7.648, 23.94], [9.162, 3.769, 22.466], [5.662, 3.52, 20.363], [7.413, 1.105, 23.565], [3.911, 10.131, 22.179], [9.561, 0.975, 20.261], [3.731, 5.576, 16.394], [5.661, 9.019, 22.468], [4.021, 2.156, 19.833], [7.408, 2.358, 21.982], [1.359, 4.328, 17.455], [0.364, 10.007, 19.804], [9.163, 5.207, 23.992], [9.837, 2.479, 18.092], [7.413, 4.884, 22.176], [3.15, 10.428, 14.934], [7.046, 0.542, 15.126], [8.512, 1.175, 16.329], [4.713, 9.209, 13.391], [0.046, 1.184, 12.334], [8.905, 8.871, 16.727], [7.902, 9.273, 15.085], [5.095, 4.678, 15.075], [6.971, 2.566, 14.972], [1.885, 1.84, 16.676], [6.052, 4.65, 18.681], [0.002, 1.239, 16.664], [1.813, 8.406, 15.874], [7.28, 3.075, 18.235], [7.887, 6.877, 12.562], [6.188, 2.55, 12.73], [7.576, 0.366, 18.662], [6.846, 0.116, 11.208], [3.967, 0.809, 18.294], [9.712, 7.206, 16.078], [6.509, 4.775, 16.539], [9.236, 8.72, 20.297]]}, "structure_after_r2SCAN": {"cell_angstrom": [10.5, 10.5, 29.0], "elements": "Si O O Si Si O O O O Si O O O Si O Si O Si O O O O Si O Si Si Si Si O O Si O O O Si Si Si Si O O O O Si O O O Si O O O O O O O O Si O O O O O O O O O Si O Si O Si O Si O O O Hf O O Hf O Hf Hf Hf O O Hf Hf O Hf O O O Hf O Hf O O O O O Hf Hf O O Hf O Hf O O O O O O Hf Hf O O Hf O O O O O Hf O Hf O O O Hf O Hf O O O Hf Hf O O Hf O O O O Sn O Sn O Sn O Sn O O Sn Sn O O O Ag O Ag O O O O", "tags": "011110101110101011011100011100110011010010000101001111111101111000100001212211212121211222211211112122212211112111122122121122222212211212112121111111111111111111111", "positions_angstrom": [[6.169, 8.598, 8.388], [1.097, 9.828, 11.015], [9.673, 3.155, 9.644], [10.216, 0.07, 11.377], [8.134, 5.414, 13.011], [3.147, 6.063, 6.629], [2.722, 5.1, 10.908], [7.966, 6.501, 5.885], [5.226, 8.18, 9.613], [9.29, 7.973, 12.223], [9.121, 5.313, 14.342], [3.481, 0.656, 8.048], [3.004, 3.528, 19.88], [1.668, 5.991, 7.319], [8.163, 5.674, 18.899], [1.436, 3.488, 6.02], [6.22, 8.475, 11.954], [2.231, 8.944, 11.791], [7.749, 8.847, 8.579], [0.712, 3.614, 11.788], [4.95, 1.279, 10.081], [1.978, 7.476, 11.21], [9.06, 3.06, 6.365], [9.16, 4.525, 7.01], [2.323, 1.757, 8.236], [10.04, 4.174, 10.877], [4.056, 5.008, 11.82], [1.679, 6.189, 10.335], [2.502, 4.258, 5.006], [5.231, 5.897, 5.229], [8.482, 7.567, 9.373], [5.049, 6.146, 11.304], [0.892, 1.212, 8.758], [1.892, 6.64, 8.798], [5.932, 7.368, 10.831], [1.381, 2.318, 12.46], [6.396, 6.218, 6.372], [2.165, 9.657, 14.734], [6.425, 4.864, 7.31], [9.197, 1.808, 7.399], [6.645, 4.945, 13.327], [5.918, 7.503, 7.228], [6.14, 3.351, 6.733], [2.119, 2.193, 6.684], [5.834, 2.175, 7.802], [2.994, 2.843, 9.243], [3.899, 4.96, 5.656], [3.736, 9.497, 11.708], [10.445, 3.09, 5.425], [4.702, 3.563, 5.984], [3.002, 6.714, 18.199], [2.648, 1.76, 11.563], [0.182, 5.555, 10.345], [1.944, 2.698, 13.865], [3.895, 5.016, 13.406], [3.78, 2.351, 10.594], [4.645, 3.537, 11.288], [9.343, 0.601, 10.034], [7.493, 2.953, 5.85], [6.548, 0.875, 19.534], [7.25, 6.752, 10.049], [9.496, 7.916, 10.576], [8.713, 4.485, 11.778], [9.209, 6.753, 8.216], [0.376, 6.528, 6.398], [5.028, 0.92, 8.467], [9.21, 9.623, 12.276], [9.854, 1.72, 8.881], [5.696, 10.062, 7.967], [9.309, 6.097, 6.768], [1.32, 4.409, 7.379], [10.371, 6.485, 14.634], [8.119, 9.928, 21.766], [7.703, 8.198, 17.635], [2.865, 2.193, 23.532], [6.369, 3.564, 22.056], [2.017, 8.816, 13.378], [0.866, 10.567, 14.796], [4.621, 6.148, 23.159], [2.842, 8.804, 19.929], [2.869, 3.563, 22.059], [6.394, 9.965, 18.054], [9.868, 8.814, 22.059], [10.586, 3.355, 15.607], [6.372, 5.002, 23.583], [8.58, 1.707, 19.306], [4.273, 1.35, 16.18], [8.118, 7.402, 21.575], [1.121, 6.149, 23.159], [1.116, 7.401, 21.575], [9.869, 7.444, 23.532], [4.799, 3.186, 17.8], [3.778, 7.432, 16.309], [6.371, 10.253, 23.582], [1.996, 3.946, 15.436], [6.195, 0.329, 13.222], [10.889, 9.88, 17.422], [4.926, 8.416, 17.598], [2.866, 7.443, 23.534], [9.792, 3.338, 20.0], [2.868, 8.813, 22.06], [8.121, 6.149, 23.158], [4.614, 7.401, 21.576], [4.821, 7.822, 14.64], [1.119, 0.9, 23.157], [1.119, 9.927, 21.769], [1.081, 2.578, 19.403], [10.402, 7.344, 13.213], [6.104, 0.317, 16.114], [2.236, 0.949, 19.288], [1.115, 2.151, 21.573], [4.532, 2.902, 15.024], [6.334, 8.529, 19.837], [3.453, 4.729, 18.263], [8.185, 7.49, 19.472], [9.869, 10.252, 23.582], [4.612, 2.151, 21.573], [8.594, 3.42, 15.8], [1.121, 4.678, 21.77], [2.87, 10.252, 23.583], [1.251, 5.691, 14.808], [6.366, 2.194, 23.528], [5.237, 5.774, 18.9], [4.406, 7.623, 19.418], [2.872, 5.001, 23.584], [4.619, 0.9, 23.157], [9.866, 2.194, 23.528], [4.619, 4.678, 21.769], [6.367, 7.444, 23.531], [9.869, 3.565, 22.057], [6.276, 3.376, 19.927], [8.12, 0.901, 23.155], [4.618, 9.927, 21.769], [10.168, 0.694, 19.975], [3.839, 5.327, 16.108], [6.368, 8.815, 22.058], [4.783, 1.944, 19.485], [8.114, 2.153, 21.572], [1.788, 4.045, 17.533], [1.026, 9.846, 19.398], [9.87, 5.003, 23.582], [10.32, 2.096, 17.943], [8.12, 4.68, 21.767], [3.637, 10.448, 14.644], [7.504, 0.59, 14.733], [9.069, 1.393, 15.665], [4.924, 9.281, 13.316], [0.114, 1.292, 12.333], [9.216, 9.04, 16.648], [8.338, 9.327, 14.907], [5.345, 4.658, 14.83], [7.398, 2.614, 14.4], [2.373, 1.826, 16.379], [6.7, 4.495, 18.297], [0.465, 1.262, 16.309], [2.307, 8.608, 15.94], [7.912, 2.99, 17.68], [8.074, 6.968, 12.574], [6.521, 2.626, 12.317], [8.301, 0.109, 17.881], [7.043, 0.07, 11.045], [4.539, 0.54, 18.052], [9.996, 7.329, 15.931], [6.821, 4.806, 16.204], [9.892, 8.484, 19.81]]}, "run_times": ["melt and quench of 2 cells with the learned potential PET-MAD, 64 runs (165 atoms): 2,189 to 5,012 s each on 4 vCPUs (AMD EPYC, Intel Xeon).", "r²SCAN relaxation, 127 runs (165 atoms): 136 to 1,533 s each on 16 vCPUs (AMD EPYC, Intel Xeon).", "HSE06 single point, 4 runs (165 atoms): 758 to 1,166 s each on 16 vCPUs (Intel Xeon)."]}